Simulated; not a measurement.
{"property": "capture of carriers at a defect's level", "host": "rutile SnO₂", "formula": "SnO2", "space_group": "P4_2/mnm", "defect": "Mn on a site of Sn", "symbol": "Mn_Sn", "level": "(+1/0)", "series": ["Capture at the levels of Mn_Sn in rutile SnO₂", "Capture at the (+1/0) level of Mn_Sn in rutile SnO₂, alone and with a neighbouring defect", "Capture at the (+1/0) level of defects on a site of Sn in rutile SnO₂", "Capture at the (+1/0) level of Mn on a cation's site, in several hosts"], "method": "Every value is calculated by DFT, and not measured, in our plane-wave PAW DFT code. Each is under its method's name: the screened hybrid HSE06; DD-r²SCAN, which is r²SCAN with a share of 1/ε∞ = 0.243 of unscreened exact exchange; the middle-range hybrid HISS; or plain r²SCAN, whose gap is too narrow. The cell has 120 sites, on r²SCAN's lattice, with one mean-value k-point and smooth cutoffs centred on 510 eV (HSE06 and HISS) and 540 eV (DD-r²SCAN and r²SCAN). Each charge's start came from a search of many sites, shapes and spins in r²SCAN and HSE06. HSE06 relaxed those starts. To find two states that a downhill path joins, one charge's structure is then given the other charge and relaxed. Each method relaxed both states at those spins, and followed each along the line through the minima, with closed shells kept unpolarised. Lower electronic states were searched for at both minima's structures, and not at the other points. The points take a looser SCF tolerance than the default, which moved a test's energy by under 0.2 meV. Where the carrier leaves its orbital on the defect, the difference of the two curves is extended as a straight line. Levels have Kumagai and Oba's correction (Phys. Rev. B 89, 195205), and count from that method's own band edges. The ions beyond the cell are added, as a second vibration that a point charge displaces, to the relaxation energies, Huang–Rhys factors, light, barriers and cross-sections. Cross-sections follow Alkauskas, Yan and Van de Walle (Phys. Rev. B 90, 075202), on each method's anharmonic curves. All take HSE06's electron–phonon coupling with the bands within 26 meV of the edge, uncorrected for the cell's charge, and a point charge's Sommerfeld factor at HSE06's harmonic mean mass. That analysis is by our own code. There is no spin–orbit coupling, dispersion term, vibrational entropy or narrowing of the gap by vibrations.", "lab_check": {"result": "This kind missed most of the marks that were set before it was compared with measurements. Only its levels passed. The figures are HSE06's, mostly for Si, Ge and GaN, and no gate oxide or silicon nitride was checked.", "levels": "Passed in HSE06 and DD-r²SCAN, and missed in the other two. 55 of 57 were found, and missed by 0.13 eV on average (10% of the gap), and by up to 0.67. DD-r²SCAN's missed by 0.13, HISS's by 0.18 and r²SCAN's by 0.28. Differences within a host missed by 0.14 eV, which is 90% of their mean size, though those over 0.2 eV had the right sign in 93% of pairs. The only three in oxides (Ga₂O₃ and ZnO) were all about 0.4 eV too shallow (34 to 71% of their depth). HSE06's gaps of GaN and AlN are 8% too narrow, and the other hybrids' 5 to 16% too wide. Oxides' gaps may be further off.", "relaxation_energies": "Missed. 20 were too large by 0.17 eV on average (53% of the measured mean), as an offset and not a factor, and the other hybrids' were larger still. In GaN about 0.07 eV of that comes from how the measured ones are defined. Changes within a host were good to 28%, and those over 0.1 eV had the right sign in 96% of pairs. Ten phonon energies were 37% too low, largely as they leave out the ions beyond the cell.", "light": "Missed. All 16 energies were too low, by 0.45 eV on average (17%; DD-r²SCAN's missed by 12% and HISS's by 11%) and by up to 1.3 in ZnO, though changes over 0.2 eV within a host all had the right sign. Ten widths in GaN were within 11% on average, but their order was unreliable.", "cross_sections": "Missed badly. 30 of 44 got a value. The 16 that release under three times their relaxation energy were off by a median factor of 10, and by up to 10⁵. The other 14 were off by a median factor of about 6,000, and by up to 10¹⁰ or more, nearly all too low, as were all 7 at attractive centres.", "barriers": "Missed. The cross-sections' own had a value for only 11, which missed by 0.02 eV on average, or as much as their size. Of the 16 classical barriers on the curves, 8 were under 0.1 eV, and the rest were 0.12 to 2.3 eV. So a high barrier or a small cross-section here doesn't show that the real capture is slow."}, "known_error": "A random sample, of 69 levels of 25 defects, was repeated in HSE06 in a cell about twice as large, at one k-point. In gaps over 2 eV the levels moved by 0.3% of the gap on average, the relaxation energies by 1.5% of their mean and the barriers by 5% of theirs. In narrower gaps those were 1.3%, 7% and 27%, the last mostly in a few cases. Cross-sections typically moved under twofold, but at worst by over 10⁵ (in Ge). By the later, fuller set of those repeats, about one in nine distances between the minima, and one in seven Huang–Rhys factors, moved by 10% or more. Searching 26 crossings in all coordinates changed their barriers by about 20% of their mean, and lowered 5 by over 0.1 eV. In a small cell, VASP's HSE06 repeated 172 sums of the two relaxation energies to 0.3% of their mean in the wider gaps, and to 0.5% in the narrower. In one more it ended in another electronic state, and was 55% higher. A barrier that rests on an extended curve is rough. Searching 47 defects again, with three times the random moves, found a state that was over 0.1 eV lower at 5 of their 154 stable charges (3%), all in oxides.", "definitions": "Q is the mass-weighted distance along the straight line from the higher charge's minimum (x = 0) to the lower's (x = 1). A charge's relaxation energy is its energy at the other's structure above its own minimum. Its phonon energy is from the cell's curvature along Q about that minimum, and its Huang–Rhys factor counts the phonons in its relaxation. A barrier on the curves is the least classical energy at which the two states meet, with the carrier at its band's edge. Tunnelling or a crossing off the line can make a real activation energy far lower, and a repulsive centre's field adds to it. Marcus's is (released − λ)²/4λ, for the mean relaxation energy λ, where the two are within twofold. A capture is inverted if it releases more than the final charge's relaxation energy. Light's energies are vertical ones, between the level and that band's edge. They're given where they lie in the gap and both charges keep the carrier on the defect, and don't show that it glows. A width is at half height, for a Gaussian. It takes one vibration along the line for all those in the cell, and so is narrower than they would give wherever soft and stiff ones both take part. A cross-section is for direct capture by many phonons alone, into one final structure, and is the coefficient over √(3kT/m), with the density-of-states mass. It leaves out capture through excited or hydrogen-like states, other vibrations, Auger capture and light, so a real one can be far larger. The carrier is taken to be in its band, though many oxides trap holes by themselves. A host's atom between the sites, with an empty site beside it, has sometimes just swung aside by about 1 Å, with its bonds whole. A small v is a vacancy.", "notes_with_values_in_HSE06_unless_they_name_another_method": ["Some of these results are doubtful; see the notes after them."], "band_gap_eV": {"HSE06": 2.86, "DD-r²SCAN": 3.99, "HISS": 4.05, "r²SCAN": 1.78}, "level_above_valence_band_eV": {"HSE06": 0.29, "DD-r²SCAN": 0.93, "HISS": 0.93}, "distance_between_the_minima_u½Å": {"HSE06": 2.72, "DD-r²SCAN": 2.93, "HISS": 3.07}, "longest_move_of_an_atom_Å": {"HSE06": 0.15, "DD-r²SCAN": 0.17, "HISS": 0.18}, "part_of_each_relaxation_energy_from_ions_beyond_the_cell_eV": 0.28, "states": [{"charge": 1, "net_spin_μB": 4, "structure_in_HSE06": "One Mn lies on a 6-fold site of Sn, with 6 O at 1.84 to 2.05 Å.", "relaxation_is_a_rough_one_from_an_extended_curve_in": "HSE06 and DD-r²SCAN", "relaxation_energy_eV": {"HSE06": 0.94, "DD-r²SCAN": 1.11, "HISS": 1.24}, "phonon_energy_meV": {"HSE06": 28, "DD-r²SCAN": 29, "HISS": 29}, "Huang_Rhys_factor": {"HSE06": 27.0, "DD-r²SCAN": 32.0, "HISS": 36.0}}, {"charge": 0, "net_spin_μB": 3, "structure_in_HSE06": "One Mn lies on a 6-fold site of Sn, with 6 O at 1.94 to 1.95 Å.", "relaxation_energy_eV": {"HSE06": 1.12, "DD-r²SCAN": 1.24, "HISS": 1.32}, "phonon_energy_meV": {"HSE06": 32, "DD-r²SCAN": 32, "HISS": 32}, "Huang_Rhys_factor": {"HSE06": 30.0, "DD-r²SCAN": 33.0, "HISS": 36.0}}], "electron_capture": {"reaction": "Mn_Sn(+1) + e⁻ → Mn_Sn(0)", "centre": "attractive", "energy_released_eV": {"HSE06": 2.57, "DD-r²SCAN": 3.06, "HISS": 3.13}, "Marcus's_barrier_eV": {"HSE06": 0.57, "DD-r²SCAN": 0.75, "HISS": 0.66}, "emitted_light_eV": {"HSE06": 1.44, "DD-r²SCAN": 1.82, "HISS": 1.81}, "its_width_at_0_K_eV": {"HSE06": 0.52, "DD-r²SCAN": 0.53, "HISS": 0.54}, "doubts_on_the_cross_section": "The coupling along the line is very weak, as it is where symmetry forbids it, so other vibrations, or a band just past the edge, may carry the capture. An attractive centre often captures much faster through its hydrogen-like states.", "direct_multiphonon_cross_section_at_300_K_cm²": {"HSE06": 3.8e-23, "DD-r²SCAN": "under 1e-24", "HISS": "under 1e-24"}, "in_HSE06": {"coupling_eV_per_u½Å": 0.0006, "coupling_taken_at": "Mn_Sn(+1)", "Sommerfeld_factor_at_300_K": 7.0, "coefficient_at_300_K_cm³_per_s": 9.3e-16, "cross_section_cm²": {"150 K": 3.8e-24, "450 K": 2.8e-22}, "its_activation_energy_near_300_K_eV": 0.12}}, "hole_capture": {"reaction": "Mn_Sn(0) + h⁺ → Mn_Sn(+1)", "centre": "neutral", "energy_released_eV": {"HSE06": 0.29, "DD-r²SCAN": 0.93, "HISS": 0.93}, "barrier_rests_on_an_extended_curve_in": "HSE06 and DD-r²SCAN", "barrier_on_the_curves_eV": {"DD-r²SCAN": 0.01, "HISS": 0.02}, "Marcus's_barrier_eV": {"HSE06": 0.13, "DD-r²SCAN": 0.01, "HISS": 0.02}, "absorbed_light_that_frees_the_carrier_eV": {"HSE06": 1.42, "DD-r²SCAN": 2.17, "HISS": 2.24}, "doubts_on_the_cross_section": "A value over 3.1e-14 cm² passes what s-wave scattering allows at 300 K, so it only shows that the capture is very fast.", "direct_multiphonon_cross_section_at_300_K_cm²": {"HSE06": 1.2e-15, "DD-r²SCAN": 9.8e-14, "HISS": 5.8e-14}, "its_range_among_the_hybrids_in_decades": 1.9, "in_HSE06": {"coupling_eV_per_u½Å": 0.086, "coupling_taken_at": "Mn_Sn(+1)", "Sommerfeld_factor_at_300_K": 1.0, "coefficient_at_300_K_cm³_per_s": 1.2e-08, "cross_section_cm²": {"150 K": 2.5e-16, "450 K": 2.5e-15}, "its_activation_energy_near_300_K_eV": 0.06}}, "agreement_between_methods": {"the_level_lies": {"in the gap's lower half": "HSE06, DD-r²SCAN and HISS"}, "the_lower_barrier_on_the_curves_is": {"the hole's": "HSE06, DD-r²SCAN and HISS"}, "the_electron's_capture_is": {"inverted": "HSE06, DD-r²SCAN and HISS"}, "the_hole's_capture_is": {"not inverted": "HSE06, DD-r²SCAN and HISS"}, "range_of_λ_among_the_hybrids_as_percent_of_its_mean": 21}, "atoms_in_HSE06": {"orbital_that_takes_the_carrier": "By Löwdin's projections at x = 0.5 and one k-point, which can make like atoms differ, it has 65% on O6 (mostly p), 5% on O2 (mostly p), 5% on O4 (mostly p), 5% on O3 (mostly p) and 5% on O5 (mostly p), and 2% on the half of the atoms that is furthest from the defect.", "bonds_and_near_distances_that_change_most_Å_from_+1_to_0": ["Sn2–O6 2.249 → 2.090", "Sn1–O6 2.249 → 2.090", "O1–Mn1 1.842 → 1.953", "O6–Mn1 2.052 → 1.953", "O8–Sn2 2.022 → 2.084", "Sn1–O7 2.022 → 2.084"], "columns": "atom | place at x = 0, in Å from the defect's middle | move to x = 1, in Å | moments at x = 0 and 1, in μB | Bader charges likewise", "nearest_atoms": ["Mn1 | 0.00 0.00 0.00 | -0.11 -0.11 0.00 | 2.86 2.94 | 2.09 2.11", "O1 | 1.31 1.30 0.00 | -0.03 -0.03 0.00 | 0.01 0.00 | -1.19 -1.23", "O2 | 0.78 -0.97 -1.46 | -0.01 -0.02 -0.02 | 0.05 0.00 | -1.21 -1.23", "O3 | 0.78 -0.97 1.46 | -0.01 -0.02 0.02 | 0.05 0.00 | -1.21 -1.23", "O4 | -0.97 0.78 1.46 | -0.02 -0.01 0.02 | 0.05 0.00 | -1.21 -1.23", "O5 | -0.97 0.78 -1.46 | -0.02 -0.01 -0.02 | 0.05 0.00 | -1.21 -1.23", "O6 | -1.45 -1.45 0.00 | -0.04 -0.04 0.00 | 0.82 0.00 | -0.75 -1.23", "Sn1 | -2.53 -2.52 -1.66 | 0.08 0.08 0.07 | 0.01 0.00 | 2.62 2.62", "Sn2 | -2.53 -2.52 1.66 | 0.08 0.08 -0.07 | 0.01 0.00 | 2.62 2.63", "O7 | -3.42 -3.42 -3.23 | 0.02 0.03 0.05 | 0.00 0.00 | -1.31 -1.32", "O8 | -3.42 -3.42 3.23 | 0.02 0.03 -0.05 | 0.00 0.00 | -1.31 -1.32"]}, "curves_in_HSE06": {"columns": "x | Q in u½Å | the cell's energy in eV above its own minimum, of Mn_Sn(+1) | of Mn_Sn(0). Brackets mark a point that the curve leaves out, as one charge's electrons are changing their state there or before it, and a dash one that wasn't obtained.", "points": ["-1.90 | -5.15 | 2.606 | (5.689)", "-1.40 | -3.80 | 1.403 | 4.406", "-0.92 | -2.50 | 0.604 | 2.912", "-0.46 | -1.26 | 0.150 | 1.742", "0.00 | 0.00 | 0.000 | 0.844", "0.25 | 0.68 | 0.042 | 0.485", "0.50 | 1.36 | 0.159 | 0.220", "0.75 | 2.04 | (0.312) | 0.056", "1.00 | 2.72 | (0.386) | 0.000", "1.40 | 3.80 | (0.562) | 0.151", "1.78 | 4.85 | (1.016) | 0.617", "2.16 | 5.88 | (1.797) | 1.419", "2.54 | 6.91 | (2.976) | 2.623"]}, "host_crystal": {"primitive_cell_Å": ["0.0000 0.0000 3.2007", "4.7596 0.0000 0.0000", "0.0000 4.7596 0.0000"], "supercell_matrix": [[-2, 2, -1], [2, -1, -2], [-2, -2, 1]], "nearest_image_Å": 12.4, "means_over_directions_in_r²SCAN": {"optical_permittivity": 4.12, "static_permittivity": 11.2, "mean_longitudinal_optical_phonon_meV": 79}, "masses_of_one_band_and_valley_in_HSE06": {"electron": {"density_of_states": 0.23, "harmonic_mean": 0.23}, "hole": {"density_of_states": 1.4, "harmonic_mean": 1.4}}}, "notes_on_the_results": {"notes_with_values_in_HSE06_unless_they_name_another_method": ["In HSE06 the carrier changes its orbital on the defect between the minima. The curves keep to one orbital, so barriers beyond that change are less sure.", "In r²SCAN a carrier spread over the cell on relaxing, so there are no values."]}, "run_times": ["HSE06 relaxation and search for lower electronic states in our DFT code, 3 runs (120 atoms): 23 to 28 s each on one H100.", "HSE06 in our DFT code: both charges' relaxations, the points of both curves, and the searches for lower electronic states (120 atoms): 172 s on one H100.", "HSE06 relaxation of the perfect supercell, and band edges in the primitive cell, in our DFT code (120 atoms): 16 s on one H200.", "HSE06 electron–phonon couplings with the band edges in our DFT code (120 atoms): 144 s on one H100.", "DD-r²SCAN in our DFT code: both charges' relaxations, the points of both curves, and the searches for lower electronic states (120 atoms): 226 s on one H100.", "DD-r²SCAN relaxation of the perfect supercell, and band edges in the primitive cell, in our DFT code (120 atoms): 12 s on one H200.", "HISS in our DFT code: both charges' relaxations, the points of both curves, and the searches for lower electronic states (120 atoms): 210 s on one H100.", "HISS relaxation of the perfect supercell, and band edges in the primitive cell, in our DFT code (120 atoms): 22 s on one H200.", "r²SCAN in our DFT code: both charges' relaxations, the points of both curves, and the searches for lower electronic states (120 atoms): 662 s on 32 vCPUs (AMD EPYC 9755).", "r²SCAN relaxation of the perfect supercell, and band edges in the primitive cell, in our DFT code (120 atoms): 14 s on 32 vCPUs (Intel Xeon)."]}